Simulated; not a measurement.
{"formula": "Rb2PtF6", "space_group": "P-3m1", "property": "Seebeck coefficient against doping and temperature", "of": {"carriers": "electrons"}, "method": {"name": "Boltzmann equation at a constant relaxation time, on HSE06's bands with spin–orbit coupling, as our own script fitted them to its levels and r²SCAN's", "program": "The DFT code and BoltzTraP2 26.3.1", "known_error": "In our only tests with gaps over 1 eV in r²SCAN, on three oxides and TiCoSb, whose gaps reach 2.2 eV, it fell short of all 14 measured coefficients, typically by a third."}, "notes": ["BoltzTraP2 interpolated the bands from 51 k-points that symmetry leaves distinct, and misses further points near the edges by about 1 meV.", "Each mass is that of one parabolic band with as many electrons and the same conductivity or Seebeck coefficient.", "While one sign of carrier conducts, the coefficient depends on how the relaxation time changes with energy, and not on its length. The second set of values has scattering in proportion to the density of states, which in doped crystals missed measurements by more, nearly always falling short, and sometimes had the wrong sign.", "Doping only moves the Fermi level in the static crystal's bands, which is crude at 10²¹ per cm³. Phonon drag and polarons are left out, and whether the crystal can be so doped or so heated isn't calculated.", "The remaining notes are on the crystal's structure and ground state.", "In our tests on compounds of Rh, Ir, Pd, Pt or Au with oxygen or a halogen, the gap in r²SCAN was typically 30 to 50% narrower than HSE06's, which may itself be too wide.", "With spin–orbit coupling a gap in r²SCAN is usually too narrow, so it needn't be nearer the real one than the gap without."], "caution": "Some of these results are doubtful; see the notes after them.", "values": {"net_doping_per_cm3": [1e+18, 1e+19, 1e+20, 1e+21], "seebeck_coefficient_microvolt_per_K": {"300 K": [-788, -589, -391, -191], "600 K": [-824, -626, -427, -226], "900 K": [-841, -643, -444, -243]}, "seebeck_coefficient_with_scattering_by_density_of_states_microvolt_per_K": {"300 K": [-770, -571, -374, -181], "600 K": [-830, -632, -433, -235], "900 K": [-849, -650, -452, -252]}, "seebeck_coefficient_by_axis_microvolt_per_K": {"a": {"300 K": [-788, -590, -391, -191], "600 K": [-824, -625, -427, -226], "900 K": [-841, -642, -444, -243]}, "c": {"300 K": [-724, -526, -327, -127], "600 K": [-836, -637, -440, -252], "900 K": [-907, -709, -511, -319]}}, "conductivity_over_relaxation_time_1e18_per_ohm_m_s": {"300 K": [0.0055, 0.055, 0.55, 5.1], "600 K": [0.0036, 0.036, 0.36, 3.4], "900 K": [0.0027, 0.027, 0.27, 2.5]}, "conductivity_over_relaxation_time_by_axis_1e18_per_ohm_m_s": {"a": {"300 K": [0.0082, 0.082, 0.82, 7.6], "600 K": [0.0054, 0.054, 0.54, 5.1], "900 K": [0.004, 0.04, 0.39, 3.7]}, "c": {"300 K": [0.00013, 0.0013, 0.012, 0.093], "600 K": [6.3e-05, 0.00063, 0.0063, 0.056], "900 K": [5.7e-05, 0.00057, 0.0057, 0.055]}}, "fermi_level_above_the_conduction_band_bottom_eV": {"300 K": [-0.19, -0.13, -0.07, 0.0], "600 K": [-0.42, -0.3, -0.18, -0.06], "900 K": [-0.67, -0.49, -0.31, -0.12]}, "conductivity_mass_in_electron_masses": {"300 K": [5.1, 5.1, 5.1, 5.5], "600 K": [7.7, 7.7, 7.8, 8.3], "900 K": [11, 11, 11, 11]}, "seebeck_mass_in_electron_masses": {"300 K": [9.8, 9.8, 9.7, 8.9], "600 K": [6.5, 6.5, 6.4, 6.0], "900 K": [4.9, 4.9, 4.9, 4.6]}, "highest_power_factor_over_relaxation_time_1e10_W_per_m_K2_s": {"300 K": 19, "600 K": 17, "900 K": 15}, "doping_at_that_power_factor_per_cm3": {"300 K": 1e+21, "600 K": 1e+21, "900 K": 1e+21}, "seebeck_coefficient_at_that_power_factor_microvolt_per_K": {"300 K": -191, "600 K": -226, "900 K": -243}, "gap_of_these_bands_eV": 4.72}, "structure": {"cell": {"a": 5.95, "c": 4.769}, "sites": [["Rb", "2d", "1/3", "2/3", 0.2891], ["Pt", "1a", 0, 0, 0], ["F", "6i", 0.1589, 0.8411, 0.7785]], "relaxed_in": "r²SCAN", "starting_structure": "a calculated one from the Materials Project"}, "ground_state": {"method": "r²SCAN", "program": "dft", "energy_above_hull_meV_per_atom": 0, "magnetic_order": "none"}, "notes_on_the_results": {"notes": ["The electrons are so heavy that they may hop rather than move in bands, which the calculation assumes.", "The bands are r²SCAN's, corrected by a fit to HSE06's own levels at 50 k-points. Near the edges the fit misses a point that is left out of it by about 1 meV, on average.", "The bands have a gap of 4.72 eV, against a gap of 3.02 eV in r²SCAN with spin–orbit coupling.", "Within 0.3 eV of their bottom, the conduction bands have minima at M (3 valleys) and at H (2 valleys, 0.15 eV higher). Valleys with a barrier of under 15 meV between them count as one.", "The values without an axis are for grains of all orientations side by side. It can conduct under 5% as well along c as it does at best, so the coefficient there is of little use.", "The highest power factor is sought among the dopings of 10¹⁷ to 10²¹ per cm³ that give the coefficient the carriers' own sign, and leave the Fermi level within 0.5 eV of the gap. At 300, 600 and 900 K it is still rising at one of those limits."]}, "run_times": {"this_property": ["r²SCAN+SOC single point with band energies, 2 runs (9 atoms, 80 k-points): 9 s (bands at 36 k-points) and 10 s (bands at 51 k-points) on 16 vCPUs (AMD EPYC).", "r²SCAN+SOC single point with band energies (9 atoms, 80 k-points, bands at 10 k-points): 16 s on 4 vCPUs (AMD EPYC).", "Gaussian-process model of a hybrid's correction to the bands, 3 runs: 1 s each on 4 vCPUs (Intel Xeon), summing to 3 s.", "HSE06+SOC single point with band energies, 2 runs (9 atoms, 36 k-points, light settings): 66 s (bands at 22 k-points) and 78 s (bands at 18 k-points) on 16 vCPUs (AMD EPYC).", "BoltzTraP2, band interpolation and Boltzmann transport (9 atoms, 5 bands, 51 irreducible k-points): 4 s on 4 vCPUs (Intel Xeon).", "BoltzTraP2, band interpolation and search for valleys (9 atoms, 5 bands, 51 irreducible k-points): 2 s on 4 vCPUs (Intel Xeon).", "Together these used 45 vCPU-minutes."]}}